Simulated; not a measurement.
{"formula": "LaMg9Al3", "space_group": "C2/m", "property": "orbital make-up of the electronic states", "method": {"name": "r²SCAN, with Löwdin's projections of the states", "program": "our DFT code", "known_error": "In our tests on 61 crystals, our DFT code and VASP agreed within 0.05 eV on a centre and 1 point on a share nine times in ten, but another choice of orbitals often changes a share by 10 to 60% of itself, and typically moves a centre by 0.1 eV, or by 0.3 for an early metal's d and 0.7 for a metal's p."}, "notes": ["Our DFT code projects the states on free atoms' orbitals, made orthogonal by Löwdin's method, and our own script averages over energy, so counts and shares are approximate.", "A shell's centre is the mean energy of the middle 80% of its filled states, over all its element's atoms, and its marks are the means around their 10% and 90% points. Its count includes its share of the bonds, so a formally empty shell has one too.", "Energies are from the Fermi level, and states are counted down to −12 eV, or −17 for La 5d and Al 3p. A shell may have gaps between its marks, so its centre is a mean and needn't be a level. Weight in a distant band can pull a mark far out, and the centre too.", "Densities of states are of both spins, and are converged to about 5%, except beside narrow peaks and in dips. Those at the Fermi level are averaged over about 0.1 eV, so beside a steep edge they take in its tail.", "The d shell of La is wide enough to take in part of the neighbours' states, so its weight in the filled states and at the Fermi level can be too high.", "The f shell of La is empty in the free atom, so its count is mixed in from other states, and its weight in the filled states and at the Fermi level depends much on the projection."], "caution": "Some of these results are doubtful; see the notes after them.", "structure": {"cell": {"a": 5.733, "b": 14.084, "c": 7.668, "beta": 112.07}, "sites": [["La", "2a", 0, 0, 0], ["Mg", "2c", 0, 0, 0.5], ["Mg", "8j", 0.1042, 0.3907, 0.2133], ["Mg", "8j", 0.1782, 0.1778, 0.3486], ["Al", "2d", 0, 0.5, 0.5], ["Al", "4e", 0.25, 0.25, 0]], "relaxed_in": "r²SCAN", "starting_structure": "a calculated one from the Alexandria database"}, "values": {"filled_shells": {"La 5d": {"electrons_per_atom": 3.0, "centre_eV": -1.58, "lower_mark_eV": -4.1, "upper_mark_eV": -0.3}, "La 4f": {"electrons_per_atom": 0.1, "centre_eV": -1.02, "lower_mark_eV": -3.1, "upper_mark_eV": -0.1}, "Al 3p": {"electrons_per_atom": 3.3, "centre_eV": -2.82, "lower_mark_eV": -5.5, "upper_mark_eV": -0.8}}, "states_at_the_fermi_level_per_eV_per_atom": 0.36, "mean_states_per_eV_per_atom_in_ranges_from_the_fermi_level": {"−1.5 to 0 eV": 0.4, "−0.3 to 0 eV": 0.33, "0 to 0.3 eV": 0.42, "0 to 1.5 eV": 0.54}, "shares_at_the_fermi_level_percent": {"Al 3p": 21, "La 5d": 18, "La 4f": 3, "the rest": 58}, "states_at_the_fermi_level_per_eV_per_atom_of_its_element": {"La 5d": 0.82, "La 4f": 0.13, "Al 3p": 0.33}}, "ground_state": {"method": "r²SCAN", "program": "our DFT code", "energy_above_hull_meV_per_atom": 36, "magnetic_order": "none"}, "notes_on_the_results": {"notes": ["Within 1.5 eV of the Fermi level the density of states, per eV and atom and averaged over about 0.1 eV, is highest (0.87) at the upper end of that range. Within 1.5 eV of the Fermi level it is lowest (0.32) at −0.15 eV.", "The rest of the states lies in shells that aren't named, such as most elements' outer s, or in no orbital, as between the atoms. At the Fermi level it is so large that the named shells are a poor description. Most metals' empty p shells aren't projected on, so their neighbours' counts and shares take in part of that weight."]}, "run_times": {"this_property": ["Our DFT code, r²SCAN single point with density of states (13 atoms, 245 k-points, 1,690-point k-mesh for the density of states): 50 s on 16 vCPUs (AMD EPYC)."]}}